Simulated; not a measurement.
{"formula": "FrRb3Au4", "space_group": "R-3m", "property": "spin–orbit splittings at the band edges", "method": {"name": "r²SCAN with spin–orbit coupling", "program": "dft", "known_error": "In our tests on 11 semiconductors with no atom heavier than tellurium, r²SCAN's split-off energies were typically 5% under the measured ones (in Carrier and Wei, arXiv:cond-mat/0403409), while its gaps are usually too narrow, and its spin splittings have had only one test against measurement (Sakano et al., arXiv:1205.3005)."}, "notes": ["The bands, and so the gap, were made self-consistent with spin–orbit coupling, with no atom moved.", "The crystal has an inversion, which with time reversal keeps every level twofold, so no band's spins are split.", "Coordinates of k are in the reciprocal axes of the conventional cell.", "The remaining notes are on the crystal's structure and ground state.", "Nearly all the compounds of Fr from which the hull is built are copies of like elements' compounds, so a missing competing phase is likelier than usual.", "In an intermetallic compound, boride, carbide or silicide of a transition metal, the gap in r²SCAN can be too wide as well as too narrow."], "values": {"r²SCAN_gap_without_the_coupling_eV": 0.74, "r²SCAN_gap_with_the_coupling_eV": 0.71, "valence_top_at": "Γ", "conduction_bottom_at": "zone-boundary point k = (0, 0.5, 1)", "valence_spin_splitting_meV": 0, "valence_spin_splitting_coefficient_α_eV_Å": 0, "conduction_spin_splitting_meV": 0, "conduction_spin_splitting_coefficient_α_eV_Å": 0}, "structure": {"cell": {"a": 5.882, "c": 28.943}, "sites": [["Fr", "3a", 0, 0, 0], ["Rb", "3b", 0, 0, 0.5], ["Rb", "6c", 0, 0, 0.2491], ["Au", "6c", 0, 0, 0.1277], ["Au", "6c", 0, 0, 0.3786]], "relaxed_in": "r²SCAN", "starting_structure": "a guess, made by putting other elements into another crystal's structure, with its cell estimated from like compounds, by learned potentials and a fit to DFT's volumes"}, "ground_state": {"method": "r²SCAN", "program": "dft", "energy_above_hull_meV_per_atom": 28, "magnetic_order": "none"}, "notes_on_the_results": {"notes": ["Without the coupling, neither edge is a threefold level that lies clear of the other bands, so no split-off energy is given."]}, "run_times": {"this_property": ["r²SCAN+SOC single point with band energies (8 atoms, 64 k-points, with a search for the band edges over many further k-points): 94 s on 16 vCPUs (AMD EPYC)."]}}